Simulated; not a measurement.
{"series": "exchange with a surface group, as the reaction changes (crystal: AlAs; face: (110); cover of the other sites: none; other atom's group: H; at a surface Al atom)", "what_changes": "the reaction", "about": "These values are gathered from the members' own records, and the series may have further members that aren't given here. A pair of members is compared in the methods that have both. The methods disagree on it if two put it in opposite orders, each by more than any stated margin, and it's otherwise too close to tell if one is within that margin. Signs are counted likewise. A percentage is null where the mean size is within the margin. Agreement between methods doesn't show that they're right.", "quantities": [{"quantity": "the barrier from the lowest earlier minimum on the surface to the saddle, in eV", "methods_and_checks": ["Plane-wave PAW DFT on slabs in the DFT code, with no zero-point terms. A learned potential proposed the structures, r²SCAN+rVV10 converged them, and any other method is a single point on those. This sort of step hasn't been checked against measurements. Where 17 of our saddles' energies from the gas were set against experiments, mostly for small molecules on silicon and metals, r²SCAN+rVV10 was off by 0.38 eV on average (70% of their mean size), and too low in 16. On the same structures the error was 0.30 eV (55%) in rev-vdW-DF2, 0.28 eV (51%) in RPBE. RPBE has no dispersion term, so can put a state that dispersion binds, as it does a large adsorbed molecule, far too high. The methods' agreement is therefore also counted without it."], "members": [{"member": "AsH₂C(CH₃)₃(g) + CH₃* → AsHC(CH₃)₃* + CH₄(g)", "r²SCAN+rVV10": 1.11, "HSE06-D3(BJ)": 1.17, "rev-vdW-DF2": 1.08, "RPBE": 1.13, "ωB97M-V": 1.37}, {"member": "AsH₂C(CH₃)₃(g) + Cl* → AsHC(CH₃)₃* + HCl(g)", "note": "The path rises with no saddle."}, {"member": "AsH₃(g) + CH₃* → AsH₂* + CH₄(g)", "r²SCAN+rVV10": 0.89, "HSE06-D3(BJ)": 0.93, "rev-vdW-DF2": 0.89, "RPBE": 0.99, "ωB97M-V": 1.15}, {"member": "H₂(g) + CH₃* → H* + CH₄(g)", "note": "Its own record lists a doubt. In its lowest product the fragment is on a neighbouring Al atom, and the group's own site is bare, so the reaction energy includes any difference between those sites.", "r²SCAN+rVV10": 1.12, "HSE06-D3(BJ)": 1.18, "rev-vdW-DF2": 1.13, "RPBE": 1.24, "ωB97M-V": 1.42}, {"member": "H₂(g) + Cl* → H* + HCl(g)", "note": "Only a part of the step has a saddle."}, {"member": "PH₃(g) + CH₃* → PH₂* + CH₄(g)", "r²SCAN+rVV10": 1.07, "HSE06-D3(BJ)": 1.11, "rev-vdW-DF2": 1.06, "RPBE": 1.16, "ωB97M-V": 1.31}], "agreement": {"margin": 0.03, "all methods but RPBE": {"on_each_member's_sign": {"agree": 4, "disagree": 0}, "on_each_pair's_order": {"agree": 4, "disagree": 0, "too_close_to_tell": 2}}, "all methods": {"on_each_member's_sign": {"agree": 4, "disagree": 0}, "on_each_pair's_order": {"agree": 4, "disagree": 0, "too_close_to_tell": 2}}, "HSE06-D3(BJ) against r²SCAN+rVV10": {"on_each_member's_sign": {"agree": 4, "disagree": 0}, "on_each_pair's_order": {"agree": 5, "disagree": 0, "too_close_to_tell": 1}, "mean_difference": 0.05, "mean_absolute_difference_as_percent_of_the_mean_size": 4.8, "mean_absolute_difference_in_changes_between_members_as_percent_of_their_mean_size": 11.0}, "rev-vdW-DF2 against r²SCAN+rVV10": {"on_each_member's_sign": {"agree": 4, "disagree": 0}, "on_each_pair's_order": {"agree": 4, "disagree": 0, "too_close_to_tell": 2}, "mean_difference": -0.0075, "mean_absolute_difference_as_percent_of_the_mean_size": 1.2, "mean_absolute_difference_in_changes_between_members_as_percent_of_their_mean_size": 17.8}, "ωB97M-V against r²SCAN+rVV10": {"on_each_member's_sign": {"agree": 4, "disagree": 0}, "on_each_pair's_order": {"agree": 5, "disagree": 0, "too_close_to_tell": 1}, "mean_difference": 0.265, "mean_absolute_difference_as_percent_of_the_mean_size": 25.3, "mean_absolute_difference_in_changes_between_members_as_percent_of_their_mean_size": 24.7}, "RPBE against r²SCAN+rVV10": {"on_each_member's_sign": {"agree": 4, "disagree": 0}, "on_each_pair's_order": {"agree": 4, "disagree": 0, "too_close_to_tell": 2}, "mean_difference": 0.0825, "mean_absolute_difference_as_percent_of_the_mean_size": 7.9, "mean_absolute_difference_in_changes_between_members_as_percent_of_their_mean_size": 42.5}}}, {"quantity": "the largest rise on the whole way from the reactants to the products, any desorption included, in eV", "methods_and_checks": ["Plane-wave PAW DFT on slabs in the DFT code, with no zero-point terms. A learned potential proposed the structures, r²SCAN+rVV10 converged them, and any other method is a single point on those. This sort of step hasn't been checked against measurements. Where 17 of our saddles' energies from the gas were set against experiments, mostly for small molecules on silicon and metals, r²SCAN+rVV10 was off by 0.38 eV on average (70% of their mean size), and too low in 16. On the same structures the error was 0.30 eV (55%) in rev-vdW-DF2, 0.28 eV (51%) in RPBE. RPBE has no dispersion term, so can put a state that dispersion binds, as it does a large adsorbed molecule, far too high. The methods' agreement is therefore also counted without it."], "members": [{"member": "AsH₂C(CH₃)₃(g) + CH₃* → AsHC(CH₃)₃* + CH₄(g)", "r²SCAN+rVV10": 1.11, "HSE06-D3(BJ)": 1.17, "rev-vdW-DF2": 1.08, "RPBE": 1.13, "ωB97M-V": 1.37}, {"member": "AsH₂C(CH₃)₃(g) + Cl* → AsHC(CH₃)₃* + HCl(g)", "note": "No saddle was found.", "r²SCAN+rVV10": 2.43, "HSE06-D3(BJ)": 2.49, "rev-vdW-DF2": 2.17, "RPBE": 1.74, "ωB97M-V": 2.44}, {"member": "AsH₃(g) + CH₃* → AsH₂* + CH₄(g)", "r²SCAN+rVV10": 0.89, "HSE06-D3(BJ)": 0.93, "rev-vdW-DF2": 0.89, "RPBE": 0.99, "ωB97M-V": 1.15}, {"member": "H₂(g) + CH₃* → H* + CH₄(g)", "note": "Its own record lists a doubt. In its lowest product the fragment is on a neighbouring Al atom, and the group's own site is bare, so the reaction energy includes any difference between those sites.", "r²SCAN+rVV10": 1.12, "HSE06-D3(BJ)": 1.18, "rev-vdW-DF2": 1.13, "RPBE": 1.3, "ωB97M-V": 1.42}, {"member": "H₂(g) + Cl* → H* + HCl(g)", "r²SCAN+rVV10": 1.75, "HSE06-D3(BJ)": 1.77, "rev-vdW-DF2": 1.62, "RPBE": 1.31, "ωB97M-V": 1.74}, {"member": "PH₃(g) + CH₃* → PH₂* + CH₄(g)", "r²SCAN+rVV10": 1.07, "HSE06-D3(BJ)": 1.11, "rev-vdW-DF2": 1.06, "RPBE": 1.16, "ωB97M-V": 1.31}], "agreement": {"margin": 0.03, "all methods but RPBE": {"on_each_member's_sign": {"agree": 6, "disagree": 0}, "on_each_pair's_order": {"agree": 13, "disagree": 0, "too_close_to_tell": 2}}, "all methods": {"on_each_member's_sign": {"agree": 6, "disagree": 0}, "on_each_pair's_order": {"agree": 12, "disagree": 0, "too_close_to_tell": 3}}, "HSE06-D3(BJ) against r²SCAN+rVV10": {"on_each_member's_sign": {"agree": 6, "disagree": 0}, "on_each_pair's_order": {"agree": 14, "disagree": 0, "too_close_to_tell": 1}, "mean_difference": 0.0467, "mean_absolute_difference_as_percent_of_the_mean_size": 3.3, "mean_absolute_difference_in_changes_between_members_as_percent_of_their_mean_size": 2.9}, "rev-vdW-DF2 against r²SCAN+rVV10": {"on_each_member's_sign": {"agree": 6, "disagree": 0}, "on_each_pair's_order": {"agree": 13, "disagree": 0, "too_close_to_tell": 2}, "mean_difference": -0.07, "mean_absolute_difference_as_percent_of_the_mean_size": 5.3, "mean_absolute_difference_in_changes_between_members_as_percent_of_their_mean_size": 18.1}, "ωB97M-V against r²SCAN+rVV10": {"on_each_member's_sign": {"agree": 6, "disagree": 0}, "on_each_pair's_order": {"agree": 14, "disagree": 0, "too_close_to_tell": 1}, "mean_difference": 0.177, "mean_absolute_difference_as_percent_of_the_mean_size": 12.9, "mean_absolute_difference_in_changes_between_members_as_percent_of_their_mean_size": 23.8}, "RPBE against r²SCAN+rVV10": {"on_each_member's_sign": {"agree": 6, "disagree": 0}, "on_each_pair's_order": {"agree": 12, "disagree": 0, "too_close_to_tell": 3}, "mean_difference": -0.123, "mean_absolute_difference_as_percent_of_the_mean_size": 18.2, "mean_absolute_difference_in_changes_between_members_as_percent_of_their_mean_size": 61.9}}}, {"quantity": "the saddle's energy from the gas, in eV", "methods_and_checks": ["Plane-wave PAW DFT on slabs in the DFT code, with no zero-point terms. A learned potential proposed the structures, r²SCAN+rVV10 converged them, and any other method is a single point on those. This sort of step hasn't been checked against measurements. Where 17 of our saddles' energies from the gas were set against experiments, mostly for small molecules on silicon and metals, r²SCAN+rVV10 was off by 0.38 eV on average (70% of their mean size), and too low in 16. On the same structures the error was 0.30 eV (55%) in rev-vdW-DF2, 0.28 eV (51%) in RPBE. RPBE has no dispersion term, so can put a state that dispersion binds, as it does a large adsorbed molecule, far too high. The methods' agreement is therefore also counted without it."], "members": [{"member": "AsH₂C(CH₃)₃(g) + CH₃* → AsHC(CH₃)₃* + CH₄(g)", "r²SCAN+rVV10": -0.18, "HSE06-D3(BJ)": -0.39, "rev-vdW-DF2": -0.02, "RPBE": 0.85, "ωB97M-V": 0.04}, {"member": "AsH₂C(CH₃)₃(g) + Cl* → AsHC(CH₃)₃* + HCl(g)", "note": "The path rises with no saddle."}, {"member": "AsH₃(g) + CH₃* → AsH₂* + CH₄(g)", "r²SCAN+rVV10": -0.01, "HSE06-D3(BJ)": -0.17, "rev-vdW-DF2": 0.15, "RPBE": 0.74, "ωB97M-V": 0.23}, {"member": "H₂(g) + CH₃* → H* + CH₄(g)", "note": "Its own record lists a doubt. In its lowest product the fragment is on a neighbouring Al atom, and the group's own site is bare, so the reaction energy includes any difference between those sites.", "r²SCAN+rVV10": 1.0, "HSE06-D3(BJ)": 1.02, "rev-vdW-DF2": 1.06, "RPBE": 1.3, "ωB97M-V": 1.26}, {"member": "H₂(g) + Cl* → H* + HCl(g)", "note": "Only a part of the step has a saddle."}, {"member": "PH₃(g) + CH₃* → PH₂* + CH₄(g)", "r²SCAN+rVV10": -0.05, "HSE06-D3(BJ)": -0.17, "rev-vdW-DF2": 0.1, "RPBE": 0.68, "ωB97M-V": 0.23}], "agreement": {"margin": 0.03, "all methods but RPBE": {"on_each_member's_sign": {"agree": 1, "disagree": 3}, "on_each_pair's_order": {"agree": 5, "disagree": 0, "too_close_to_tell": 1}}, "all methods": {"on_each_member's_sign": {"agree": 1, "disagree": 3}, "on_each_pair's_order": {"agree": 3, "disagree": 2, "too_close_to_tell": 1}}, "HSE06-D3(BJ) against r²SCAN+rVV10": {"on_each_member's_sign": {"agree": 3, "disagree": 0, "too_close_to_tell": 1}, "on_each_pair's_order": {"agree": 5, "disagree": 0, "too_close_to_tell": 1}, "mean_difference": -0.118, "mean_absolute_difference_as_percent_of_the_mean_size": 41.1, "mean_absolute_difference_in_changes_between_members_as_percent_of_their_mean_size": 20.4}, "rev-vdW-DF2 against r²SCAN+rVV10": {"on_each_member's_sign": {"agree": 1, "disagree": 1, "too_close_to_tell": 2}, "on_each_pair's_order": {"agree": 6, "disagree": 0}, "mean_difference": 0.133, "mean_absolute_difference_as_percent_of_the_mean_size": 42.7, "mean_absolute_difference_in_changes_between_members_as_percent_of_their_mean_size": 8.7}, "ωB97M-V against r²SCAN+rVV10": {"on_each_member's_sign": {"agree": 1, "disagree": 2, "too_close_to_tell": 1}, "on_each_pair's_order": {"agree": 5, "disagree": 0, "too_close_to_tell": 1}, "mean_difference": 0.25, "mean_absolute_difference_as_percent_of_the_mean_size": 80.6, "mean_absolute_difference_in_changes_between_members_as_percent_of_their_mean_size": 5.6}, "RPBE against r²SCAN+rVV10": {"on_each_member's_sign": {"agree": 1, "disagree": 2, "too_close_to_tell": 1}, "on_each_pair's_order": {"agree": 4, "disagree": 2}, "mean_difference": 0.703, "mean_absolute_difference_as_percent_of_the_mean_size": 226.6, "mean_absolute_difference_in_changes_between_members_as_percent_of_their_mean_size": 61.7}}}, {"quantity": "the adsorption energy, in eV", "methods_and_checks": ["Plane-wave PAW DFT on slabs in the DFT code, with no zero-point terms. A learned potential proposed the structures, r²SCAN+rVV10 converged them, and any other method is a single point on those. This sort of step hasn't been checked against measurements. Where 17 of our saddles' energies from the gas were set against experiments, mostly for small molecules on silicon and metals, r²SCAN+rVV10 was off by 0.38 eV on average (70% of their mean size), and too low in 16. On the same structures the error was 0.30 eV (55%) in rev-vdW-DF2, 0.28 eV (51%) in RPBE. RPBE has no dispersion term, so can put a state that dispersion binds, as it does a large adsorbed molecule, far too high. The methods' agreement is therefore also counted without it."], "members": [{"member": "AsH₂C(CH₃)₃(g) + CH₃* → AsHC(CH₃)₃* + CH₄(g)", "r²SCAN+rVV10": -1.29, "HSE06-D3(BJ)": -1.56, "rev-vdW-DF2": -1.1, "RPBE": -0.28, "ωB97M-V": -1.34}, {"member": "AsH₂C(CH₃)₃(g) + Cl* → AsHC(CH₃)₃* + HCl(g)", "r²SCAN+rVV10": -1.39, "HSE06-D3(BJ)": -1.67, "rev-vdW-DF2": -1.2, "RPBE": -0.42, "ωB97M-V": -1.44}, {"member": "AsH₃(g) + CH₃* → AsH₂* + CH₄(g)", "r²SCAN+rVV10": -0.9, "HSE06-D3(BJ)": -1.11, "rev-vdW-DF2": -0.74, "RPBE": -0.25, "ωB97M-V": -0.92}, {"member": "H₂(g) + CH₃* → H* + CH₄(g)", "note": "Its own record lists a doubt. In its lowest product the fragment is on a neighbouring Al atom, and the group's own site is bare, so the reaction energy includes any difference between those sites.", "r²SCAN+rVV10": -0.12, "HSE06-D3(BJ)": -0.17, "rev-vdW-DF2": -0.08, "RPBE": 0.07, "ωB97M-V": -0.16}, {"member": "H₂(g) + Cl* → H* + HCl(g)", "r²SCAN+rVV10": -0.15, "HSE06-D3(BJ)": -0.2, "rev-vdW-DF2": -0.1, "RPBE": 0.05, "ωB97M-V": -0.19}, {"member": "PH₃(g) + CH₃* → PH₂* + CH₄(g)", "r²SCAN+rVV10": -1.12, "HSE06-D3(BJ)": -1.28, "rev-vdW-DF2": -0.97, "RPBE": -0.48, "ωB97M-V": -1.08}], "agreement": {"margin": 0.03, "all methods but RPBE": {"on_each_member's_sign": {"agree": 6, "disagree": 0}, "on_each_pair's_order": {"agree": 14, "disagree": 0, "too_close_to_tell": 1}}, "all methods": {"on_each_member's_sign": {"agree": 4, "disagree": 2}, "on_each_pair's_order": {"agree": 11, "disagree": 2, "too_close_to_tell": 2}}, "HSE06-D3(BJ) against r²SCAN+rVV10": {"on_each_member's_sign": {"agree": 6, "disagree": 0}, "on_each_pair's_order": {"agree": 14, "disagree": 0, "too_close_to_tell": 1}, "mean_difference": -0.17, "mean_absolute_difference_as_percent_of_the_mean_size": 20.5, "mean_absolute_difference_in_changes_between_members_as_percent_of_their_mean_size": 18.6}, "rev-vdW-DF2 against r²SCAN+rVV10": {"on_each_member's_sign": {"agree": 6, "disagree": 0}, "on_each_pair's_order": {"agree": 14, "disagree": 0, "too_close_to_tell": 1}, "mean_difference": 0.13, "mean_absolute_difference_as_percent_of_the_mean_size": 15.7, "mean_absolute_difference_in_changes_between_members_as_percent_of_their_mean_size": 11.8}, "ωB97M-V against r²SCAN+rVV10": {"on_each_member's_sign": {"agree": 6, "disagree": 0}, "on_each_pair's_order": {"agree": 14, "disagree": 0, "too_close_to_tell": 1}, "mean_difference": -0.0267, "mean_absolute_difference_as_percent_of_the_mean_size": 4.8, "mean_absolute_difference_in_changes_between_members_as_percent_of_their_mean_size": 5.4}, "RPBE against r²SCAN+rVV10": {"on_each_member's_sign": {"agree": 4, "disagree": 2}, "on_each_pair's_order": {"agree": 11, "disagree": 2, "too_close_to_tell": 2}, "mean_difference": 0.61, "mean_absolute_difference_as_percent_of_the_mean_size": 73.6, "mean_absolute_difference_in_changes_between_members_as_percent_of_their_mean_size": 64.3}}}, {"quantity": "the reaction energy, in eV", "methods_and_checks": ["Plane-wave PAW DFT on slabs in the DFT code, with no zero-point terms. A learned potential proposed the structures, r²SCAN+rVV10 converged them, and any other method is a single point on those. This sort of step hasn't been checked against measurements. Where 17 of our saddles' energies from the gas were set against experiments, mostly for small molecules on silicon and metals, r²SCAN+rVV10 was off by 0.38 eV on average (70% of their mean size), and too low in 16. On the same structures the error was 0.30 eV (55%) in rev-vdW-DF2, 0.28 eV (51%) in RPBE. RPBE has no dispersion term, so can put a state that dispersion binds, as it does a large adsorbed molecule, far too high. The methods' agreement is therefore also counted without it."], "members": [{"member": "AsH₂C(CH₃)₃(g) + CH₃* → AsHC(CH₃)₃* + CH₄(g)", "note": "In ωB97M-V another of its products lies lower.", "r²SCAN+rVV10": -0.8, "HSE06-D3(BJ)": -1.02, "rev-vdW-DF2": -0.75, "RPBE": -0.35, "ωB97M-V": -0.68}, {"member": "AsH₂C(CH₃)₃(g) + Cl* → AsHC(CH₃)₃* + HCl(g)", "note": "In ωB97M-V another of its products lies lower.", "r²SCAN+rVV10": 0.97, "HSE06-D3(BJ)": 0.71, "rev-vdW-DF2": 0.93, "RPBE": 1.33, "ωB97M-V": 1.04}, {"member": "AsH₃(g) + CH₃* → AsH₂* + CH₄(g)", "r²SCAN+rVV10": -0.76, "HSE06-D3(BJ)": -0.89, "rev-vdW-DF2": -0.74, "RPBE": -0.7, "ωB97M-V": -0.73}, {"member": "H₂(g) + CH₃* → H* + CH₄(g)", "note": "Its own record lists a doubt. In its lowest product the fragment is on a neighbouring Al atom, and the group's own site is bare, so the reaction energy includes any difference between those sites.", "r²SCAN+rVV10": -0.17, "HSE06-D3(BJ)": -0.17, "rev-vdW-DF2": -0.16, "RPBE": -0.37, "ωB97M-V": -0.17}, {"member": "H₂(g) + Cl* → H* + HCl(g)", "r²SCAN+rVV10": 1.6, "HSE06-D3(BJ)": 1.57, "rev-vdW-DF2": 1.52, "RPBE": 1.31, "ωB97M-V": 1.55}, {"member": "PH₃(g) + CH₃* → PH₂* + CH₄(g)", "r²SCAN+rVV10": -0.6, "HSE06-D3(BJ)": -0.71, "rev-vdW-DF2": -0.59, "RPBE": -0.57, "ωB97M-V": -0.55}], "agreement": {"margin": 0.03, "all methods but RPBE": {"on_each_member's_sign": {"agree": 6, "disagree": 0}, "on_each_pair's_order": {"agree": 14, "disagree": 1}}, "all methods": {"on_each_member's_sign": {"agree": 6, "disagree": 0}, "on_each_pair's_order": {"agree": 11, "disagree": 2, "too_close_to_tell": 2}}, "HSE06-D3(BJ) against r²SCAN+rVV10": {"on_each_member's_sign": {"agree": 6, "disagree": 0}, "on_each_pair's_order": {"agree": 15, "disagree": 0}, "mean_difference": -0.125, "mean_absolute_difference_as_percent_of_the_mean_size": 15.3, "mean_absolute_difference_in_changes_between_members_as_percent_of_their_mean_size": 10.7}, "rev-vdW-DF2 against r²SCAN+rVV10": {"on_each_member's_sign": {"agree": 6, "disagree": 0}, "on_each_pair's_order": {"agree": 14, "disagree": 0, "too_close_to_tell": 1}, "mean_difference": -0.005, "mean_absolute_difference_as_percent_of_the_mean_size": 4.3, "mean_absolute_difference_in_changes_between_members_as_percent_of_their_mean_size": 4.7}, "ωB97M-V against r²SCAN+rVV10": {"on_each_member's_sign": {"agree": 6, "disagree": 0}, "on_each_pair's_order": {"agree": 14, "disagree": 1}, "mean_difference": 0.0367, "mean_absolute_difference_as_percent_of_the_mean_size": 6.5, "mean_absolute_difference_in_changes_between_members_as_percent_of_their_mean_size": 6.1}, "RPBE against r²SCAN+rVV10": {"on_each_member's_sign": {"agree": 6, "disagree": 0}, "on_each_pair's_order": {"agree": 11, "disagree": 2, "too_close_to_tell": 2}, "mean_difference": 0.0683, "mean_absolute_difference_as_percent_of_the_mean_size": 28.4, "mean_absolute_difference_in_changes_between_members_as_percent_of_their_mean_size": 30.7}}}]}